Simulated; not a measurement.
{"formula": "Hf4Co2In5", "space_group": "P2/m", "property": "altermagnetism and spin splitting", "method": {"name": "r²SCAN", "program": "dft", "known_error": "Its classing of a given order agreed with a second analysis for all 137 antiferromagnets in our tests, so it is as sure as the calculated order and structure."}, "notes": ["In the calculated order, spins are opposed in all of the Co–Co pairs at 2.61 Å and in none at 3.22 Å. The real crystal's pattern can be another.", "The values leave out spin–orbit coupling.", "The remaining notes are on the crystal's structure and ground state.", "r²SCAN can give a metal moments that are too large, or that the real one lacks, and can choose the wrong order."], "structure": {"cell": {"a": 7.505, "b": 3.219, "c": 9.064, "beta": 94.56}, "sites": [["Hf", "2m", 0.3016, 0, 0.5622], ["Hf", "2m", 0.3131, 0, 0.156], ["Co", "2n", 0.4235, 0.5, 0.3658], ["In", "1b", 0, 0.5, 0], ["In", "2n", 0.0385, 0.5, 0.3335], ["In", "2n", 0.3449, 0.5, 0.8598]], "relaxed_in": "r²SCAN", "starting_structure": "a calculated one, made by putting other elements into a structure from the Materials Project or the Crystallography Open Database and relaxing it with the learned potential PET-OMat"}, "values": {"is_altermagnet": false, "largest_spin_moment_within_a_sphere_μB": 0.92}, "ground_state": {"method": "r²SCAN", "program": "dft", "energy_above_hull_meV_per_atom": 0, "magnetic_order": "antiferromagnetic"}, "notes_on_the_results": {"notes": ["It isn't an altermagnet, since a translation takes one spin's atoms to the other's, which makes the two spins' bands the same at every k-point. None of the orders that were searched is one."]}}